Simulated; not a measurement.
{"formula": "Mg2Pd8Te", "space_group": "Immm", "property": "orbital make-up of the electronic states", "method": {"name": "r²SCAN, with Löwdin's projections of the states", "program": "our DFT code", "known_error": "In our tests on 61 crystals, our DFT code and VASP agreed within 0.05 eV on a centre and 1 point on a share nine times in ten, but another choice of orbitals often changes a share by 10 to 60% of itself, and typically moves a centre by 0.1 eV, or by 0.3 for an early metal's d and 0.7 for a metal's p."}, "notes": ["Our DFT code projects the states on free atoms' orbitals, made orthogonal by Löwdin's method, and our own script averages over energy, so counts and shares are approximate.", "A shell's centre is the mean energy of the middle 80% of its filled states, over all its element's atoms, and its marks are the means around their 10% and 90% points. Its count includes its share of the bonds, so a formally empty shell has one too.", "Energies are from the Fermi level, and states are counted down to −12 eV, or −17 for Te 5s and Te 5p. A shell may have gaps between its marks, so its centre is a mean and needn't be a level. Weight in a distant band can pull a mark far out, and the centre too.", "Densities of states are of both spins, and are converged to about 5%, except beside narrow peaks and in dips. Those at the Fermi level are averaged over about 0.1 eV, so beside a steep edge they take in its tail.", "The rest of the states lies in shells that aren't named, such as most elements' outer s, or in no orbital, as between the atoms. Most metals' empty p shells aren't projected on, so their neighbours' counts and shares take in part of that weight.", "These states are calculated without spin–orbit coupling, which would split Te 5p."], "structure": {"cell": {"a": 4.531, "b": 5.763, "c": 13.827}, "sites": [["Mg", "4i", 0, 0, 0.1875], ["Pd", "4g", 0, 0.239, 0], ["Pd", "4j", 0.5, 0, 0.319], ["Pd", "8l", 0, 0.2638, 0.3527], ["Te", "2c", 0.5, 0.5, 0]], "relaxed_in": "r²SCAN", "starting_structure": "a calculated one from the Alexandria database"}, "values": {"filled_shells": {"Pd 4d": {"electrons_per_atom": 9.5, "centre_eV": -2.69, "lower_mark_eV": -4.4, "upper_mark_eV": -1.0}, "Te 5s": {"electrons_per_atom": 1.6, "centre_eV": -12.97, "lower_mark_eV": -13.5, "upper_mark_eV": -5.6}, "Te 5p": {"electrons_per_atom": 3.9, "centre_eV": -5.33, "lower_mark_eV": -6.7, "upper_mark_eV": -1.0}}, "states_at_the_fermi_level_per_eV_per_atom": 0.32, "mean_states_per_eV_per_atom_in_ranges_from_the_fermi_level": {"−1.5 to 0 eV": 1.04, "−0.3 to 0 eV": 0.34, "0 to 0.3 eV": 0.35, "0 to 1.5 eV": 0.3}, "shares_at_the_fermi_level_percent": {"Pd 4d": 57, "Te 5p": 15, "Te 5s": 1, "the rest": 27}, "states_at_the_fermi_level_per_eV_per_atom_of_its_element": {"Pd 4d": 0.25, "Te 5s": 0.039, "Te 5p": 0.51}}, "ground_state": {"method": "r²SCAN", "program": "our DFT code", "energy_above_hull_meV_per_atom": 63, "magnetic_order": "none"}, "notes_on_the_results": {"notes": ["Within 1.5 eV of the Fermi level the density of states, per eV and atom and averaged over about 0.1 eV, is highest (1.89) at −1.30 eV. Within 1.5 eV of the Fermi level it is lowest (0.20) at +0.90 eV."]}, "run_times": {"this_property": ["Our DFT code, r²SCAN single point with density of states (11 atoms, 8×8×8 k-mesh, 15×15×15 k-mesh for the density of states): 88 s on 16 vCPUs (Intel Xeon)."]}}